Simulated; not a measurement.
{"formula": "CuAgZn4", "space_group": "P4/mmm", "property": "orbital make-up of the electronic states", "method": {"name": "r²SCAN, with Löwdin's projections of the states", "program": "our DFT code", "known_error": "In our tests on 61 crystals, our DFT code and VASP agreed within 0.05 eV on a centre and 1 point on a share nine times in ten, but another choice of orbitals often changes a share by 10 to 60% of itself, and typically moves a centre by 0.1 eV, or by 0.3 for an early metal's d and 0.7 for a metal's p."}, "notes": ["Our DFT code projects the states on free atoms' orbitals, made orthogonal by Löwdin's method, and our own script averages over energy, so counts and shares are approximate.", "A shell's centre is the mean energy of the middle 80% of its filled states, over all its element's atoms, and its marks are the means around their 10% and 90% points. Its count includes its share of the bonds, so a formally empty shell has one too.", "In our tests against measurement (in arXiv:1505.05245 and arXiv:2007.11150), r²SCAN put the d states of Zn and Cd 1.6 to 3.2 eV too high.", "Energies are from the Fermi level, and states are counted down to −12 eV, or −17 for Zn 3d. A shell may have gaps between its marks, so its centre is a mean and needn't be a level. Weight in a distant band can pull a mark far out, and the centre too.", "Densities of states are of both spins, and are converged to about 5%, except beside narrow peaks and in dips. Those at the Fermi level are averaged over about 0.1 eV, so beside a steep edge they take in its tail."], "caution": "Some of these results are doubtful; see the notes after them.", "structure": {"cell": {"a": 2.976, "c": 9.463}, "sites": [["Cu", "1a", 0, 0, 0], ["Ag", "1d", 0.5, 0.5, 0.5], ["Zn", "2g", 0, 0, 0.3142], ["Zn", "2h", 0.5, 0.5, 0.1486]], "relaxed_in": "r²SCAN", "starting_structure": "a calculated one from the Alexandria database"}, "values": {"filled_shells": {"Cu 3d": {"electrons_per_atom": 9.8, "centre_eV": -3.63, "lower_mark_eV": -4.7, "upper_mark_eV": -2.8}, "Ag 4d": {"electrons_per_atom": 9.9, "centre_eV": -5.52, "lower_mark_eV": -7.0, "upper_mark_eV": -4.5}, "Zn 3d": {"electrons_per_atom": 10.0, "centre_eV": -8.0, "lower_mark_eV": -8.6, "upper_mark_eV": -7.4}}, "states_at_the_fermi_level_per_eV_per_atom": 0.19, "mean_states_per_eV_per_atom_in_ranges_from_the_fermi_level": {"−1.5 to 0 eV": 0.24, "−0.3 to 0 eV": 0.2, "0 to 0.3 eV": 0.19, "0 to 1.5 eV": 0.21}, "shares_at_the_fermi_level_percent": {"Cu 3d": 4, "Ag 4d": 2, "Zn 3d": 1, "the rest": 92}, "states_at_the_fermi_level_per_eV_per_atom_of_its_element": {"Cu 3d": 0.049, "Ag 4d": 0.025, "Zn 3d": 0.004}}, "ground_state": {"method": "r²SCAN", "program": "our DFT code", "energy_above_hull_meV_per_atom": 37, "magnetic_order": "none"}, "notes_on_the_results": {"notes": ["Within 1.5 eV of the Fermi level the density of states, per eV and atom and averaged over about 0.1 eV, is highest (0.31) at +1.35 eV. Within 1.5 eV of the Fermi level it is lowest (0.16) at +0.80 eV.", "The rest of the states lies in shells that aren't named, such as most elements' outer s, or in no orbital, as between the atoms. At the Fermi level it is so large that the named shells are a poor description. Most metals' empty p shells aren't projected on, so their neighbours' counts and shares take in part of that weight.", "The remaining notes are on the crystal's structure and ground state.", "The crystal's relaxation moved far from the starting structure."]}, "run_times": {"this_property": ["Our DFT code, r²SCAN single point with density of states (6 atoms, 576 k-points, 3,388-point k-mesh for the density of states): 29 s on 4 vCPUs (AMD EPYC)."]}}